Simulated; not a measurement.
{"formula": "Ag2AuF", "space_group": "R3m", "property": "electric field gradients and quadrupole couplings", "method": {"name": "r²SCAN", "program": "dft", "known_error": "These runs use's own PAW data, which differ from the ground state's."}, "notes": ["The gradients are for atoms at rest. Vzz is the tensor's principal value of largest size. A coupling is the size of eQVzz/h, for the isotope's tabulated quadrupole moment Q (Stone, IAEA, INDC(NDS)-0833, 2021). A site's number counts its element's sites in the structure's order.", "Spin–orbit coupling is left out, which can move the gradients at and beside Au. In our tests it moved some heavy elements' by next to nothing, and Bi's in Bi₂Se₃ by over half."], "caution": "Some of these results are doubtful; see the notes after them.", "values": {"sites": {"Ag1": {"Vzz_1e21_V_per_m2": -5.8, "asymmetry": 0.0}, "Ag2": {"Vzz_1e21_V_per_m2": -5.43, "asymmetry": 0.0}, "Au": {"Vzz_1e21_V_per_m2": 0.85, "asymmetry": 0.0, "Vzz_axis": "along c", "isotope": "197Au", "quadrupole_coupling_size_MHz": 11.3, "highest_NQR_line_MHz": 5.64}, "F": {"Vzz_1e21_V_per_m2": 6.34, "asymmetry": 0.0}}}, "structure": {"cell": {"a": 2.963, "c": 24.382}, "sites": [["Ag", "3a", 0, 0, 0], ["Ag", "3a", 0, 0, 0.1885], ["Au", "3a", 0, 0, 0.4275], ["F", "3a", 0, 0, 0.5947]], "relaxed_in": "r²SCAN", "starting_structure": "a calculated one from the Alexandria database"}, "ground_state": {"method": "r²SCAN", "program": "dft", "energy_above_hull_meV_per_atom": 0, "magnetic_order": "none"}, "notes_on_the_results": {"notes": ["At Au, a coarser mesh of k-points changes the gradient by 9%.", "By Löwdin's projections in the DFT code, Au's d orbitals hold 9.78 electrons, and dxy + dx²−y² − (dxz + dyz)/2 − dz² is 0.00, with z along the axis of Vzz. These counts move charge from anions to cations, so they compare only between sites with like neighbours, and to about 0.03 electron. A positive imbalance makes Vzz more positive, but uneven p orbitals, which aren't counted, often outweigh it.", "The gradient at Au is less sure than the known error says. Those of linear gold(I) were 11 to 38% too small, and those of square-planar gold(III) up to 1.9 mm/s off, most of all where the measured one is near zero.", "At Ag1, Ag2 and F, a coarser mesh of k-points may change the gradient by up to a quarter, or by 0.04 × 10²¹ V/m² where it is small."]}, "run_times": {"this_property": ["r²SCAN single point with electric field gradients (4 atoms, 21,296 k-points): 3.5 min on 4 vCPUs (Intel Xeon).", "r²SCAN single point with electric field gradients on a coarser k-mesh as a check (4 atoms, 6,272 k-points): 87 s on 4 vCPUs (Intel Xeon).", "r²SCAN single point (4 atoms, 4,624 k-points): 57 s on 4 vCPUs (AMD EPYC).", "Together these used 24 vCPU-minutes."]}}